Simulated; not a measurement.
{"formula": "K2FeP2O7", "space_group": "P-42_1m", "property": "surface energy and band edges", "of": {"face": "(0 0 1)", "termination": "2 K, with 2 O at 1.42 Å beneath it as cut"}, "method": {"name": "r²SCAN+U (U = 2.5 eV on Fe) on a slab, with HSE06 for the band edges that are marked so", "program": "dft", "known_error": "Magnets with a gap are untested, and on ten faces of other crystals ionisation energies were on average 0.8 eV too low in r²SCAN and 0.4 eV off in HSE06, and up to 1.7 and 1.1 too low. No slab in those tests had a U."}, "notes": ["The slab was started in the crystal's magnetic order, and no other was tried at the face.", "The moments are sizes, for each element's outermost atoms, however deep those lie. Each is within a sphere whose radius is about 0.4 of its atom's shortest bond, so a change in that bond at the face changes the value by that alone.", "The cut parts a slightly buckled plane of atoms, and a face that ends in the whole plane can have very different values.", "The cut breaks 24.3 K–O (2.75 to 2.94 Å) bonds per nm², for the two new faces together.", "In the slab's middle, the orbitals that have a U started from the crystal's own filling. Near its faces they went on from a thinner slab's, which had started from that too. The free atoms were slightly shaken. The outer ions' other fillings weren't searched, and one may lie lower.", "The slab is bare and stoichiometric. A learned potential (PET-OMat) chose its cut and starting positions, from which r²SCAN+U relaxed it, with its middle held. A reconstruction may have been missed.", "The remaining notes are on the crystal's structure and ground state.", "In our tests on oxides, the gap in r²SCAN with a U missed measured ones by 0.5 eV on average, and was about as often too wide as too narrow.", "r²SCAN+U can choose the wrong magnetic order, or give one to a crystal that really has none."], "caution": "Some of these results are doubtful; see the notes after them.", "structure": {"cell": {"a": 8.118, "c": 5.511}, "sites": [["K", "4e", 0.1656, 0.6656, 0.4897], ["Fe", "2a", 0, 0, 0], ["P", "4e", 0.3665, 0.8665, 0.0389], ["O", "2c", 0, 0.5, 0.863], ["O", "4e", 0.3643, 0.8643, 0.7675], ["O", "8f", 0.0763, 0.2068, 0.8385]], "relaxed_in": "r²SCAN+U (U = 2.5 eV on Fe)", "starting_structure": "a measured one from the Crystallography Open Database", "slab": {"atoms": 72, "thickness_A": 16.5, "surface_cell": {"a": 8.12, "b": 8.12, "gamma": 90.0}}}, "values": {"surface_energy_J_per_m2": 0.44, "ionisation_energy_eV": 2.58, "electron_affinity_eV": -0.82, "ionisation_energy_hse06_eV": 2.87, "electron_affinity_hse06_eV": -1.38, "tensile_surface_stress_averaged_over_directions_N_per_m": -0.4, "outer_atoms_move_out_from_slab_middle_A": {"K": -0.33}, "moment_within_spheres_of_topmost_atoms_μB": {"Fe": 3.37}, "their_moment_within_spheres_in_the_crystal_μB": {"Fe": 3.38}}, "ground_state": {"method": "r²SCAN+U", "program": "dft", "energy_above_hull_meV_per_atom": 0, "magnetic_order": "antiferromagnetic"}, "notes_on_the_results": {"notes": ["The slab's lowest empty level lies 0.9 eV below the crystal's conduction band. It isn't counted as a state of the face, since it is bound by under 0.7 eV, if at all, and so probably spreads into the vacuum.", "In HSE06 the crystal and the slab may have their open shells in different states, so its band edges are less sure.", "The remaining notes are on the crystal's structure and ground state.", "Learned potentials relaxed some other structures of this formula and put them higher, and DFT didn't calculate them, so one may still be lower."]}, "run_times": {"this_property": ["The learned potential PET-OMat, first guess at the structure, which DFT may not use (24 atoms): 14 s on 4 vCPUs (AMD EPYC).", "The learned potential PET-OMat, screening and relaxations of candidate slabs, 4 runs: from 2.5 min (at most 96 atoms, 1 face) to 11 min (at most 96 atoms, 10 faces) on 16 vCPUs (Intel Xeon), summing to 22 min.", "r²SCAN+U relaxation in a fixed cell, 9 runs (spin-polarised): from 44 s (24 atoms, 36 k-points, 6 steps) to 9.3 min (120 atoms, 4 k-points, cell with vacuum, 8 steps) on 16 vCPUs, summing to 24 min.", "r²SCAN+U single point, 2 runs (24 atoms, spin-polarised): 24 s (45 k-points) and 45 s (36 k-points) on 4 vCPUs (Intel Xeon).", "r²SCAN+U single point, 10 runs (spin-polarised): from 24 s (72 atoms, 4 k-points, cell with vacuum) to 9.8 min (120 atoms, 9 k-points, cell with vacuum) on 16 vCPUs, summing to 20 min.", "r²SCAN+U single point with band energies, 3 runs (spin-polarised, cell with vacuum): from 86 s (72 atoms, 9 k-points, bands at 20 k-points) to 10 min (120 atoms, 9 k-points, bands at 17 k-points) on 16 vCPUs, summing to 13 min.", "r²SCAN+U single point with band energies, 2 runs (24 atoms, bands at 1 k-point, spin-polarised): 15 s (16 k-points) and 24 s (36 k-points) on 4 vCPUs (Intel Xeon).", "HSE06 single point with band energies (24 atoms, 16 k-points, bands at 2 k-points, spin-polarised): 63 s on 16 vCPUs (AMD EPYC).", "HSE06 single point, 2 runs (48 atoms, spin-polarised, cell with vacuum): 43 min (6 k-points) and 51 min (4 k-points) on 16 vCPUs (Intel Xeon).", "HSE06 single point (72 atoms, 4 k-points, spin-polarised, cell with vacuum): 3.2 h on 32 vCPUs (Intel Xeon).", "Together these used 149 vCPU-hours.", "These runs were for 3 cuts of its faces together."]}}